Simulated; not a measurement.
{"formula": "Ba2SnAsP", "space_group": "P2_1/m", "property": "refractive index and optical absorption", "method": {"name": "r²SCAN+rVV10 by independent particles, moved to HSE06's gap, without excitons, local fields, phonons or spin–orbit coupling", "program": "dft", "known_error": "In our tests on 54 crystals with direct gaps over 1.2 eV, it missed the refractive index measured below the gap by 3% on average, while Abbe numbers were about a quarter too high, and absorption near the edge was often only half the measured."}, "notes": ["Coordinates of k are in the reciprocal axes of the conventional cell."], "caution": "The crystal's structure or ground state is in some doubt; see the notes after the results.", "values": {"refractive_index_at_long_wavelengths": 3.54, "electronic_permittivity": 12.5, "refractive_index_at_589_nm": 3.98, "refractive_index_at_589_nm_by_polarisation": {"nearly perpendicular to the ab plane": 3.48, "along b": 3.91, "at 3° from a": 4.51}, "birefringence_at_long_wavelengths": 0.615, "birefringence_at_589_nm": 1.03, "abbe_number": null, "onset_of_direct_absorption_at_1_per_μm_eV": 0.64, "onset_above_band_gap_eV": 0.2, "onset_of_direct_absorption_at_10_per_μm_eV": 1.88, "direct_absorption_at_589_nm_per_μm": 22, "efficiency_of_an_ideal_solar_cell_0.5_μm_thick_by_direct_absorption_percent": 10.6}, "structure": {"cell": {"a": 8.172, "b": 4.333, "c": 9.141, "beta": 89.96}, "sites": [["Ba", "2e", 0.2142, 0.25, 0.4702], ["Ba", "2e", 0.2402, 0.25, 0.9947], ["Sn", "2e", 0.5792, 0.25, 0.3086], ["As", "2e", 0.8973, 0.25, 0.2513], ["P", "2e", 0.5718, 0.25, 0.8017]], "relaxed_in": "r²SCAN+rVV10", "starting_structure": "a calculated one from the Alexandria database"}, "ground_state": {"method": "r²SCAN+rVV10", "program": "dft", "energy_above_hull_meV_per_atom": 92, "magnetic_order": "none"}, "notes_on_the_results": {"notes": ["Every transition is moved up by 0.27 eV, which makes the least direct gap 0.56 eV, as in HSE06. The band gap in HSE06 is 0.44 eV, and without phonons nothing is absorbed between the two.", "The transition across r²SCAN+rVV10's least direct gap, at the zone-boundary point k = (0, 0, 0.5), is forbidden or nearly so: its Kane energy 2|p|²/m is under 0.01 eV. The first transition at that point whose mean Kane energy is 1 eV or more lies 2.34 eV higher.", "Some polarisation reaches 1 per μm at 0.60 eV, and at 0.69 eV all of them do, a spread of 0.09 eV. The first polarisation lies at 31° from a and the last at 42° from a, 73° apart.", "Up to 8 eV, the mean ε₂, smoothed by 0.1 eV, has peaks of 5.0 at 0.9 eV and 14 at 3.3 eV.", "Light of 589 nm lies above the direct gap, so the index there is the real part of a complex one, which we haven't tested and which can change fast with the wavelength. The mean index doesn't rise from 656 nm to 486, where it is 4.00 and 3.69, so it has no Abbe number.", "Sunlight (AM1.5G) offers 66.8 mA/cm² above the band gap of 0.44 eV, of which a film 500 nm thick on a mirror, with no reflection at its front, absorbs 61.8 by direct transitions. With only the radiative loss of a perfect absorber with that gap, a film's efficiency would be 10.6%.", "The onsets share the error of HSE06's gap. In our tests on 27 semiconductors to which it gave under 1 eV, HSE06 missed the measured gap by 0.2 eV on average.", "The remaining notes are on the crystal's structure and ground state.", "The crystal's relaxation moved far from the starting structure.", "In r²SCAN+rVV10, a gap as narrow as this crystal's is often half the real one, or less."]}, "run_times": {"this_property": ["HSE06 single point with band energies, 2 runs (10 atoms, 72 k-points): 22 s (bands at 3 k-points) and 26 s (bands at 6 k-points) on 32 vCPUs (AMD EPYC).", "r²SCAN+rVV10 single point with independent-particle optics (10 atoms, 96 k-points, 131 bands, k·p interpolation between the k-points): 92 s on 4 vCPUs (AMD EPYC).", "r²SCAN+rVV10 single point with independent-particle optics (10 atoms, 96 k-points, 1 k-point for the optics, 34 empty bands): 45 s on 4 vCPUs (AMD EPYC).", "Together these used 35 vCPU-minutes."]}}